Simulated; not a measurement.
{"material": "amorphous Hf₇₇Al₂₃ oxynitride with 8% N", "family": "amorphous high-κ oxides", "design": {"base": "Hf", "second": "Al", "second_percent": 23, "third": null, "third_percent": 0, "fourth": null, "fourth_percent": 0, "nitrogen": 8}, "nominal_atomic_percent": {"Al": 8.18, "Hf": 27.38, "N": 5.16, "O": 59.29}, "method": "One cell of this glass, which learned potentials quenched from the melt and DFT then relaxed. One cell's values scatter about the glass's. Springs kept the hot anions from pairing. So fast a quench leaves more disorder than a real glass has, and the composition may really crystallise or unmix. VASP then calculated the cells in r²SCAN+rVV10 at one k-point, without spin. A cell counts as relaxed if no force is over 0.15 eV/Å. A learned potential proposes how the ions follow a strain or a field, and directions in which it slides are pinned. That can leave one cell's modulus a fifth too high. The moduli are Voigt's averages, an upper bound. Neighbours are counted within 1.32 times the cation's usual distance to its three nearest anions, and their means are over the cations. The mean bond length averages each kind of bond's median. The formation energy is from the elements' crystals and molecules, whose runs had their own cutoff and k-meshes, with no correction. The electrons' responses are plain r²SCAN's. The spectrum is of independent electrons on a finer mesh, with the empty bands raised by HSE06's shift. Tauc's line is fitted where α is 30,000 to 200,000 per cm, and no gap is given where it ends well below the cells' lowest transitions. The index is at 633 nm, from ε∞ in a finite field, with that spectrum's dispersion.", "check_against_measurements": {"summary": "Against measurements on dense films and bulk glasses of oxides and oxynitrides, this method's mean error, and its root-mean-square error in a change, were: density 1% low and 5% (45 cases); Young's modulus 18% low and 21% (29 cases); index 1% high and 3% (34 cases); dielectric constant κ 3% low and 37% (76 cases); Tauc gap 13% low and 23% (31 cases, and 1 with no value). Over amorphous materials of all sorts, they were 1% high and 2% for 50 bond lengths, and 1% high and 13% for 53 coordination numbers. No formation energy or thermal conductivity was compared.", "properties": {"density": {"bar": "met", "least_change_taken_as_resolved": "12%"}, "Young's modulus": {"bar": "missed, with an error in a change of 21% (23% among films), against a bar of 11% and 64% for predicting no change", "least_change_taken_as_resolved": "26%"}, "refractive index": {"bar": "missed, with an error in a change of 4.1% among films, against a bar of 3.5% and 19% for predicting no change", "least_change_taken_as_resolved": "7%"}, "dielectric constant κ": {"bar": "missed, with an error in a change of 37% (45% among films), against a bar of 15% and 90% for predicting no change", "least_change_taken_as_resolved": "57%"}, "Tauc gap": {"bar": "missed, with an error in a change of 23%, against a bar of 9% and 39% for predicting no change", "least_change_taken_as_resolved": "26%"}, "mean bond length": {"bar": "missed, with an error in a change of 2.7% among films, against a bar of 2% and 22% for predicting no change", "least_change_taken_as_resolved": "4%"}, "mean coordination number": {"bar": "missed, with an error in a change of 13% (15% among films), against a bar of 10% and 69% for predicting no change", "least_change_taken_as_resolved": "17%"}}}, "atoms_in_the_cell": {"Al": 9, "Hf": 27, "N": 5, "O": 60}, "density_g_per_cm3": 8.055, "youngs_modulus_gpa": 137.034, "mean_coordination": 5.944, "mean_bond_length_angstrom": 2.051, "formation_energy_ev_per_atom": -3.425, "bulk_modulus_gpa": 124.757, "shear_modulus_gpa": 52.028, "failures": [], "structure_from_the_learned_potential": {"cubic_cell_side_angstrom": 10.807, "positions_angstrom": {"Al": [[10.053, 0.476, 6.898], [0.98, 0.68, 9.364], [8.556, 7.875, 0.524], [9.818, 1.779, 0.897], [5.734, 7.048, 1.627], [2.654, 10.005, 0.053], [2.991, 1.705, 1.182], [8.997, 5.986, 8.792], [6.331, 2.239, 0.76]], "Hf": [[4.521, 4.421, 1.705], [9.481, 6.936, 3.705], [4.885, 1.42, 8.64], [7.324, 2.149, 6.465], [0.553, 7.763, 9.882], [6.235, 6.994, 7.249], [6.273, 4.699, 4.489], [1.104, 4.411, 1.254], [0.787, 9.044, 5.296], [2.19, 0.978, 6.307], [0.611, 1.196, 3.379], [3.172, 5.781, 9.854], [3.267, 9.172, 8.08], [6.331, 4.326, 8.936], [9.682, 3.892, 4.21], [2.668, 3.288, 4.198], [2.281, 6.499, 4.211], [3.936, 4.464, 6.872], [3.644, 9.781, 3.372], [6.379, 9.986, 5.938], [7.635, 1.754, 3.293], [9.035, 8.524, 7.123], [0.091, 9.139, 1.862], [0.788, 5.559, 6.924], [5.743, 10.05, 0.637], [9.279, 2.929, 9.073], [8.281, 4.583, 1.053]], "N": [[9.127, 8.224, 2.273], [2.436, 4.93, 5.519], [1.738, 2.566, 2.212], [9.54, 2.161, 2.826], [7.846, 3.215, 4.813]], "O": [[8.165, 2.394, 0.339], [7.429, 0.637, 4.944], [5.053, 10.279, 4.556], [10.181, 4.542, 8.2], [6.929, 3.492, 2.312], [10.73, 0.328, 1.587], [0.603, 2.908, 4.691], [10.014, 5.052, 2.454], [9.556, 6.613, 10.435], [4.5, 6.268, 0.545], [2.635, 1.12, 4.259], [4.176, 9.626, 9.982], [6.029, 4.035, 0.134], [2.503, 7.498, 8.911], [8.22, 4.62, 9.822], [8.369, 10.407, 7.052], [6.631, 0.707, 1.856], [2.347, 4.902, 8.163], [5.836, 3.591, 6.444], [7.258, 8.162, 5.937], [9.247, 2.074, 7.164], [0.758, 1.258, 7.72], [7.218, 2.566, 8.548], [0.186, 0.379, 5.329], [1.524, 9.779, 9.349], [5.118, 8.701, 2.038], [3.489, 10.75, 1.539], [5.24, 5.927, 5.813], [10.053, 8.995, 10.749], [2.29, 1.054, 10.499], [1.336, 6.079, 10.789], [5.861, 0.768, 7.073], [7.364, 6.424, 1.083], [4.489, 3.32, 8.708], [2.523, 9.767, 6.193], [1.737, 8.647, 0.784], [5.809, 1.013, 10.301], [3.289, 2.624, 6.22], [9.716, 8.254, 5.23], [1.498, 7.306, 6.05], [10.752, 9.593, 7.195], [7.887, 7.593, 8.48], [0.692, 7.483, 3.447], [10.431, 7.052, 8.037], [1.353, 9.928, 3.425], [5.448, 5.845, 2.897], [3.292, 0.465, 7.997], [7.509, 5.396, 7.624], [10.236, 1.301, 9.943], [7.983, 5.669, 4.024], [4.577, 2.395, 1.359], [5.101, 8.773, 7.333], [4.611, 3.627, 3.755], [3.452, 7.989, 4.063], [10.409, 5.439, 5.292], [4.91, 5.849, 8.479], [2.915, 4.135, 0.282], [7.141, 8.893, 0.131], [2.515, 5.06, 2.748], [10.324, 3.539, 0.324]]}}, "structure_relaxed_by_dft": {"cubic_cell_side_angstrom": 10.789, "positions_angstrom": {"Al": [[10.043, 0.479, 6.894], [0.97, 0.675, 9.352], [8.54, 7.859, 0.513], [9.785, 1.781, 0.896], [5.727, 7.057, 1.626], [2.654, 9.989, 0.044], [2.993, 1.716, 1.169], [8.985, 5.97, 8.77], [6.314, 2.236, 0.77]], "Hf": [[4.524, 4.43, 1.699], [9.464, 6.923, 3.702], [4.871, 1.422, 8.629], [7.331, 2.106, 6.467], [0.552, 7.736, 9.862], [6.222, 6.987, 7.247], [6.272, 4.657, 4.481], [1.092, 4.414, 1.254], [0.781, 9.034, 5.288], [2.189, 0.986, 6.295], [0.606, 1.196, 3.366], [3.174, 5.757, 9.832], [3.248, 9.154, 8.052], [6.329, 4.317, 8.914], [9.654, 3.892, 4.21], [2.663, 3.276, 4.185], [2.271, 6.494, 4.206], [3.946, 4.454, 6.853], [3.602, 9.809, 3.379], [6.348, 9.962, 5.926], [7.625, 1.728, 3.288], [9.012, 8.519, 7.117], [0.09, 9.12, 1.855], [0.805, 5.554, 6.921], [5.72, 10.032, 0.632], [9.262, 2.926, 9.069], [8.263, 4.57, 1.057]], "N": [[9.102, 8.218, 2.268], [2.438, 4.928, 5.514], [1.742, 2.562, 2.21], [9.522, 2.185, 2.805], [7.828, 3.177, 4.804]], "O": [[8.139, 2.397, 0.336], [7.429, 0.606, 4.93], [5.041, 10.286, 4.544], [10.172, 4.538, 8.193], [6.907, 3.479, 2.319], [10.679, 0.328, 1.59], [0.609, 2.901, 4.684], [10.036, 5.046, 2.444], [9.551, 6.593, 10.415], [4.5, 6.265, 0.543], [2.631, 1.097, 4.243], [4.171, 9.619, 9.944], [6.034, 4.029, 0.135], [2.493, 7.473, 8.883], [8.206, 4.617, 9.806], [8.356, 10.412, 7.058], [6.611, 0.695, 1.848], [2.354, 4.884, 8.149], [5.841, 3.562, 6.453], [7.252, 8.146, 5.931], [9.253, 2.083, 7.15], [0.761, 1.252, 7.712], [7.209, 2.55, 8.538], [0.18, 0.381, 5.319], [1.519, 9.759, 9.331], [5.093, 8.698, 2.042], [3.484, 10.74, 1.526], [5.252, 5.903, 5.808], [10.028, 8.973, 10.728], [2.285, 1.055, 10.474], [1.337, 6.062, 10.777], [5.851, 0.75, 7.07], [7.357, 6.407, 1.083], [4.479, 3.322, 8.699], [2.522, 9.759, 6.165], [1.741, 8.631, 0.775], [5.775, 1.024, 10.296], [3.29, 2.625, 6.192], [9.696, 8.237, 5.228], [1.5, 7.302, 6.047], [10.738, 9.577, 7.186], [7.866, 7.57, 8.479], [0.676, 7.486, 3.438], [10.407, 7.045, 8.015], [1.33, 9.922, 3.412], [5.454, 5.845, 2.894], [3.28, 0.468, 7.977], [7.515, 5.38, 7.598], [10.206, 1.291, 9.93], [8.004, 5.601, 3.995], [4.573, 2.404, 1.374], [5.084, 8.756, 7.313], [4.605, 3.629, 3.757], [3.415, 8.009, 4.062], [10.419, 5.439, 5.279], [4.912, 5.846, 8.472], [2.919, 4.127, 0.285], [7.11, 8.857, 0.126], [2.491, 5.054, 2.75], [10.302, 3.531, 0.313]]}}, "run_times": ["melt and quench on the learned potential PET-MAD-S 1.6 (with VASP's single points, to correct its pressure), 6 runs (96 to 101 atoms): 4,363 to 7,320 s each on 4 vCPUs (AMD EPYC, Intel Xeon).", "r²SCAN+rVV10 relaxation in VASP, 6 runs (96 to 101 atoms): 264 to 994 s each on 16 vCPUs (AMD EPYC).", "r²SCAN response to a field in VASP, 4 runs (96 to 101 atoms): 843 to 2,108 s each on 16 vCPUs (AMD EPYC, Intel Xeon).", "r²SCAN+rVV10 force constants in VASP, 4 runs (96 to 101 atoms): 469 to 887 s each on 16 vCPUs (AMD EPYC, Intel Xeon).", "r²SCAN+rVV10 elastic constants in VASP, 6 runs (96 to 101 atoms): 659 to 1,488 s each on 16 vCPUs (AMD EPYC).", "HSE06 levels in VASP, 4 runs (96 to 101 atoms): 176 to 298 s each on 16 vCPUs (AMD EPYC, Intel Xeon).", "r²SCAN optical spectrum in VASP, 4 runs (96 to 101 atoms): 366 to 760 s each on 16 vCPUs (AMD EPYC, Intel Xeon)."]}